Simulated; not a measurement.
{"formula": "LaW4O12", "space_group": "Im-3m", "property": "Bader charges", "method": {"name": "r²SCAN+U (U = 3 eV on W), with Bader's analysis of the density", "program": "our DFT code", "known_error": "In our tests on over 100 crystals, our DFT code's and VASP's mean charges of an element differed by 0.01 e in the median, and by about 0.3 e at most, in perchlorates, where our DFT code's match a calculation with all the electrons."}, "notes": ["A Bader charge is not an oxidation state: in a salt it's usually smaller, and in an alloy it also counts how the atoms share the space.", "Our own script averages the atoms' charges, and gives any maximum of the density on a bond between two like atoms of a non-metal or metalloid to those atoms.", "Electrons between the atoms, as in an electride, count as an atom's unless the density has a maximum there.", "The values leave out spin–orbit coupling.", "The remaining notes are on the crystal's structure and ground state.", "r²SCAN+U can choose the wrong magnetic order, or give one to a crystal that really has none."], "caution": "The crystal's structure or ground state is in some doubt; see the notes after the results.", "structure": {"cell": {"a": 7.715}, "sites": [["La", "2a", 0, 0, 0], ["W", "8c", 0.25, 0.25, 0.25], ["O", "24h", 0, 0.2444, 0.2444]], "relaxed_in": "r²SCAN+U (U = 3 eV on W)", "starting_structure": "a calculated one from the Alexandria database"}, "values": {"mean_charges_e": {"La": 2.16, "W": 3.02, "O": -1.19}, "mean_basin_volumes_Å3": {"La": 16.7, "W": 9.2, "O": 14.0}}, "ground_state": {"method": "r²SCAN+U", "program": "our DFT code", "energy_above_hull_meV_per_atom": 32, "magnetic_order": "ferromagnetic", "kind_of_order_is_decided_in_this_method": false}, "notes_on_the_results": {"notes": ["The basins leave out 3% of the cell, where the density is under 0.001 electrons per bohr³.", "The remaining notes are on the crystal's structure and ground state.", "The magnetic order is undecided, since the lowest states are too close to rank with confidence.", "The crystal comes out as a metal with its U, which suits insulators: a U favours moments, and an order of charges or orbitals that would open a gap can be missed."]}, "run_times": {"this_property": ["Our DFT code, r²SCAN+U single point with Bader charges (17 atoms, 10×10×10 k-mesh, spin-polarised): 35 s on 16 vCPUs (AMD EPYC)."]}}